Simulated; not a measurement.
{"formula": "ZnSnN2", "space_group": "I-42d", "property": "surface energy and band edges", "of": {"face": "(1 1 0)", "termination": "ZnSnN2, with ZnSnN2 at 1.68 Å beneath it as cut"}, "method": {"name": "r²SCAN on a slab, with HSE06 for the band edges that are marked so", "program": "dft", "known_error": "In our tests on ten faces, ionisation energies were on average 0.4 eV off in HSE06 and 0.8 in r²SCAN, and up to 1.1 and 1.7 too low (MgO), and seven faces' affinities 0.3 and 0.4 eV off on average, and up to 0.9 and 1.2; the surface energy is untested."}, "notes": ["The band edges are the crystal's own, and leave out the face's states in the gap.", "The cut breaks 6.2 Sn–N (2.07 Å) and 6.2 Zn–N (2.05 Å) bonds per nm², for the two new faces together.", "The slab is bare and stoichiometric. A learned potential (PET-OMat) chose its cut and starting positions, from which r²SCAN relaxed it, with its middle held. A reconstruction may have been missed.", "The values leave out spin–orbit coupling."], "caution": "The crystal's structure or ground state is in some doubt; see the notes after the results.", "values": {"surface_energy_J_per_m2": 1.69, "ionisation_energy_eV": 5.65, "electron_affinity_eV": 5.26, "ionisation_energy_hse06_eV": 6.09, "electron_affinity_hse06_eV": 4.91, "gap_at_face_eV": 0.24, "filled_surface_states_above_valence_top_eV": 0.15, "tensile_surface_stress_averaged_over_directions_N_per_m": -0.4, "outer_atoms_move_out_from_slab_middle_A": {"N": {"least": -0.03, "greatest": 0.08}, "Sn": -0.17, "Zn": -0.23}}, "structure": {"cell": {"a": 4.745, "c": 9.575}, "sites": [["Zn", "4a", 0, 0, 0], ["Sn", "4b", 0, 0, 0.5], ["N", "8d", 0.2468, 0.25, 0.125]], "relaxed_in": "r²SCAN", "starting_structure": "a calculated one from the Open Quantum Materials Database", "slab": {"atoms": 48, "thickness_A": 20.1, "surface_cell": {"a": 5.85, "b": 5.85, "gamma": 109.9}}}, "ground_state": {"method": "r²SCAN", "program": "dft", "energy_above_hull_meV_per_atom": 8, "magnetic_order": "none"}, "notes_on_the_results": {"notes": ["The remaining notes are on the crystal's structure and ground state.", "The crystal lies 8 meV per atom above another structure of this formula, one from the Materials Project in space group Pna2_1.", "In r²SCAN, a gap as narrow as this crystal's is often half the real one, or less."]}, "run_times": {"this_property": ["The learned potential PET-OMat, first guess at the structure, which DFT may not use (8 atoms): 6 s on 4 vCPUs (AMD EPYC).", "The learned potential PET-OMat, screening and relaxations of candidate slabs, 4 runs (at most 128 atoms): from 34 s (1 face) to 6.4 min (13 faces) on 16 vCPUs, summing to 9.2 min.", "r²SCAN relaxation in a fixed cell, 11 runs (cell with vacuum): from 19 s (24 atoms, 25 k-points, 5 steps) to 4.0 min (80 atoms, 35 k-points, 5 steps) on 16 vCPUs (AMD EPYC), summing to 15 min.", "r²SCAN single point, 20 runs: from 25 s (48 atoms, 12 k-points, cell with vacuum) to 6.2 min (80 atoms, 70 k-points, cell with vacuum) on 16 vCPUs (AMD EPYC), summing to 37 min.", "r²SCAN single point, 10 runs: from 13 s (8 atoms, 288 k-points) to 1.8 min (8 atoms, 2,160 k-points) on 4 vCPUs (AMD EPYC), summing to 7.5 min.", "r²SCAN single point with band energies, 2 runs (cell with vacuum): 3.1 min (48 atoms, 25 k-points, bands at 38 k-points) and 4.9 min (80 atoms, 72 k-points, bands at 18 k-points) on 16 vCPUs.", "r²SCAN single point with band energies, 2 runs (8 atoms, bands at 1 k-point): 7 s (147 k-points) and 7 s (6×6×6 k-mesh) on 4 vCPUs (AMD EPYC).", "HSE06 single point (8 atoms, 147 k-points): 16 s on 16 vCPUs (AMD EPYC).", "HSE06 single point, 4 runs (cell with vacuum): from 4.3 min (32 atoms, 9 k-points) to 70 min (48 atoms, 10 k-points) on 16 vCPUs (AMD EPYC), summing to 2.3 h.", "Together these used 56 vCPU-hours.", "These runs were for 6 cuts of its faces together."]}}